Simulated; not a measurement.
{"formula": "Ca2ScNbO6", "space_group": "C2/m", "property": "Bader charges", "method": {"name": "r²SCAN, with Bader's analysis of the density", "program": "our DFT code", "known_error": "In our tests on over 100 crystals, our DFT code's and VASP's mean charges of an element differed by 0.01 e in the median, and by about 0.3 e at most, in perchlorates, where our DFT code's match a calculation with all the electrons."}, "notes": ["A Bader charge is not an oxidation state: in a salt it's usually smaller, and in an alloy it also counts how the atoms share the space.", "Our own script averages the atoms' charges, and gives any maximum of the density on a bond between two like atoms of a non-metal or metalloid to those atoms.", "The remaining notes are on the crystal's structure and ground state.", "In a wide-gap oxide of Ti, V, Nb, Ta, Mo or W, the gap in r²SCAN is typically 0 to 15% below the measured edge of absorption, by our tests."], "caution": "The crystal's structure or ground state is in some doubt; see the notes after the results.", "structure": {"cell": {"a": 9.614, "b": 5.618, "c": 5.579, "beta": 125.16}, "sites": [["Ca", "4i", 0.2494, 0, 0.7284], ["Sc", "2a", 0, 0, 0], ["Nb", "2d", 0, 0.5, 0.5], ["O", "4i", 0.2585, 0, 0.1526], ["O", "8j", 0.0588, 0.2546, 0.316]], "relaxed_in": "r²SCAN", "starting_structure": "a calculated one from the Alexandria database"}, "values": {"mean_charges_e": {"Ca": 1.61, "Sc": 2.1, "Nb": 2.87, "O": -1.37}, "mean_basin_volumes_Å3": {"Ca": 12.0, "Sc": 8.1, "Nb": 8.7, "O": 13.7}}, "ground_state": {"method": "r²SCAN", "program": "our DFT code", "energy_above_hull_meV_per_atom": 23, "magnetic_order": "none"}, "notes_on_the_results": {"notes": ["The remaining notes are on the crystal's structure and ground state.", "The crystal lies 23 meV per atom above another structure of this formula, one from the Materials Project in space group P2_1/c."]}, "run_times": {"this_property": ["Our DFT code, r²SCAN single point with Bader charges (10 atoms, 300 k-points): 19 s on 4 vCPUs (AMD EPYC)."]}}